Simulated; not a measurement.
{"formula": "Cu3Ga2(SeO3)6", "space_group": "P2_1/c", "property": "magnetic ground state among collinear orders", "method": {"name": "r²SCAN", "program": "dft", "known_error": "On insulators without a U in our tests, it told rightly whether a magnet has a net moment or is an antiferromagnet in 124 of 135, missed measured ordered moments by 0.4 μB on average, and gave an order to 9 of 22 that really have none. Its competing phases and elements may have used one too. Put on one zero, their energies agreed within 0.13 meV per atom in nine of ten, but about one magnetic run in fifty ended in another state."}, "notes": ["The moments are spins alone, and a site's is that within a sphere whose radius is about 0.4 of its atom's shortest bond.", "A label such as Cu1 counts that element's sites, in the structure's order."], "caution": "Some of these results are doubtful; see the notes after them.", "values": {"magnetic_order": "antiferromagnetic", "kind_of_order_is_decided_in_this_method": true, "net_moment_μB_per_formula_unit": 0.0, "site_moments_μB": {"Cu1": [0.67, -0.67], "Cu2": [0.66, -0.66], "O2": [0.13, -0.13], "O3": [0.05, -0.05], "O6": [0.05, -0.05]}, "list_of_orders": [{"order": "the ground state's order (spins opposed in none of the Cu1–Cu2 pairs at 3.21 Å, all at 3.60 Å and none of the Cu2–Cu2 pairs at 9.55 Å)", "energy_meV_per_magnetic_atom": -20}, {"order": "spins opposed in none of the Cu1–Cu2 pairs at 3.21 Å, all at 3.60 Å and all of the Cu2–Cu2 pairs at 9.55 Å", "energy_meV_per_magnetic_atom": -20}, {"order": "spins opposed in 1/4 of the Cu1–Cu2 pairs at 3.21 Å, 3/4 at 3.60 Å and half of the Cu2–Cu2 pairs at 9.55 Å", "energy_meV_per_magnetic_atom": -15.0}, {"order": "spins opposed in all of the Cu1–Cu2 pairs at 3.21 Å, all at 3.60 Å and all of the Cu2–Cu2 pairs at 9.55 Å", "energy_meV_per_magnetic_atom": -9.8}, {"order": "parallel spins", "energy_meV_per_magnetic_atom": 0}]}, "structure": {"cell": {"a": 12.279, "b": 8.19, "c": 7.605, "beta": 95.84}, "sites": [["Cu", "2a", 0, 0, 0], ["Cu", "4e", 0.1206, 0.1243, 0.3681], ["Ga", "4e", 0.3254, 0.5064, 0.1342], ["Se", "4e", 0.1069, 0.6885, 0.1877], ["Se", "4e", 0.2866, 0.0972, 0.0517], ["Se", "4e", 0.4561, 0.698, 0.862], ["O", "4e", -0.0009, 0.7335, 0.5427], ["O", "4e", 0.017, 0.5362, 0.2451], ["O", "4e", 0.1781, 0.0323, 0.154], ["O", "4e", 0.177, 0.594, 0.0364], ["O", "4e", 0.2465, 0.0171, 0.8496], ["O", "4e", 0.2498, 0.1985, 0.5126], ["O", "4e", 0.3673, 0.7331, 0.1913], ["O", "4e", 0.3869, 0.526, 0.9116], ["O", "4e", 0.4463, 0.1107, 0.756]], "relaxed_in": "r²SCAN", "starting_structure": "a measured one from the Crystallography Open Database"}, "ground_state": {"method": "r²SCAN", "program": "dft", "energy_above_hull_meV_per_atom": 0}, "notes_on_the_results": {"notes": ["By their coarse meshes of k-points, the list's energies can be several meV off.", "Spins are parallel out to 3.20 Å, and opposed in all of the Cu1–Cu2 pairs at 3.60 Å and in none of the Cu2–Cu2 pairs at 4.26 Å. The spins form alternating (001) layers, 1.0 to 1.8 Å apart.", "This is the lowest state found from 21 collinear starts. The list's distances and energies, per Cu, are from rougher runs with fewer k-points, on the structure relaxed from parallel spins. With the two compared states relaxed and with the full k-points, this state lies 22 meV per Cu below parallel spins. The list leaves out further states, from −14.8 up.", "Without a U, the gap in r²SCAN of a compound with moments on an open d shell can be several times too narrow."]}}